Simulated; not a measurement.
{"series": "Al on the Ga site of GaN in a stack of Al₂O₃ on GaN(0001), by its depth at interface 1, the Ga face, (0001), of GaN under Al₂O₃", "what_changes": "its depth, and with it the local bonds and strain, and the potential of any built-in field, which in a glass is an accident of this small cell", "about": "These values are gathered from the members' own records, and the series may have further members that aren't given here. A pair of members is compared in the methods that have both. The methods disagree on it if two put it in opposite orders, each by more than any stated margin, and it's otherwise too close to tell if one is within that margin. Signs are counted likewise. A percentage is null where the mean size is within the margin. Agreement between methods doesn't show that they're right.", "quantities": [{"quantity": "the formation energy of charge 0, in eV, with atoms exchanged with their elements", "methods_and_checks": ["Plane-wave PAW DFT, with waves that fade out about a cutoff of 510 eV and end at 561, the one k-point (¼, ¼, ¼) and 0.01 eV of Gaussian smearing. The meta-GGA r²SCAN and the screened hybrid HSE06 each relaxed all the atoms, at a fixed lattice. Each cell is a periodic stack of 200 to 350 atoms or so, and a charge's images are corrected for in a model of layered dielectrics. Each charge has the lowest form that a search found near that site with the charge kept at the defect. Where a level lies outside the stack's gap, one of its charges is only metastable, and may lie several eV over a form that gives its carrier to the bands. A layer's band edges are calculated apart, in the same functional on a k-mesh, and lined up by the potential at its inner atoms. They are the bulk material's, and lack a thin layer's confinement, though a monolayer's are those of the lone sheet. A crystal's have r²SCAN's shift from spin–orbit coupling, which nothing else has, and a glass's lie in the tails of its bands. Against 10 measured levels of dangling bonds at Si and SiC under SiO₂, HSE06 was 0.58 eV off on average (28% of the gap). That failed our check, as it did no better between like cases than predicting no change. On Si its +1/0 levels were on average 0.31 eV too low (28%), and its 0/−1 levels 0.13 eV too high (12%). On SiC those of a C adatom over a second-layer C, which may not be the measured centre, were 2.01 eV too high (62%). On the hollow site, which was tried afterwards, its +1/0 level was 0.43 eV too low (13%), and its 0/−1 level 0.92 eV too high (28%). Against 46 measured levels of main-group defects in bulk crystals, placed in the middle of such stacks' channels, HSE06 gave a value for 43, and was 0.13 eV off on average (7% of the gap). That missed our marks, but beat predicting no change between like cases. Against 24 measured levels of transition metals placed likewise, HSE06 was 0.18 eV off on average (13% of the gap). That passed our check. Against 9 measured levels in insulators, which are less surely assigned, HSE06 gave a value for 7, and was 0.54 eV off on average (8% of the insulator's calculated gap), mostly too low. That missed our marks, but beat predicting no change between like cases. Against 36 measured valence offsets at insulators, HSE06 was 0.73 eV off on average (36% of their size), mostly too low. That missed our marks, but beat predicting no change between like cases. HSE06's isotropic hyperfine couplings were a median of 22% from 9 measured ones. That missed our marks, but beat predicting no change between like cases. On Al₂O₃ on GaN(0001): The disorder of so small a cell leaves a built-in field of about 0.9 V/nm in the film, in HSE06, which shifts its levels with depth. The Al₂O₃ has partly ordered, following the crystal, with its O in five planes, so it is no true glass, though its band edges are taken as the glass's."], "members": [{"member": "6.1 Å into the GaN from interface 1, the Ga face, (0001), of GaN under Al₂O₃ (at Ga79, which was bonded to four N)", "HSE06": -1.86, "HISS": -1.95, "r²SCAN": -1.92}, {"member": "3.5 Å into the GaN from interface 1, the Ga face, (0001), of GaN under Al₂O₃ (at Ga110, which was bonded to four N)", "HSE06": -1.83, "HISS": -1.92, "r²SCAN": -1.89}, {"member": "0.8 Å into the GaN from interface 1, the Ga face, (0001), of GaN under Al₂O₃ (at Ga139, which was bonded to three N and one O)", "HSE06": -1.97, "HISS": -2.07, "r²SCAN": -2.04}], "agreement": {"margin": 0.05, "all methods": {"on_each_member's_sign": {"agree": 3, "disagree": 0}, "on_each_pair's_order": {"agree": 2, "disagree": 0, "too_close_to_tell": 1}}, "HISS against HSE06": {"on_each_member's_sign": {"agree": 3, "disagree": 0}, "on_each_pair's_order": {"agree": 2, "disagree": 0, "too_close_to_tell": 1}, "mean_difference": -0.0933, "mean_absolute_difference_as_percent_of_the_mean_size": 4.9, "mean_absolute_difference_in_changes_between_members_as_percent_of_their_mean_size": 7.1}, "r²SCAN against HSE06": {"on_each_member's_sign": {"agree": 3, "disagree": 0}, "on_each_pair's_order": {"agree": 2, "disagree": 0, "too_close_to_tell": 1}, "mean_difference": -0.0633, "mean_absolute_difference_as_percent_of_the_mean_size": 3.4, "mean_absolute_difference_in_changes_between_members_as_percent_of_their_mean_size": 7.1}}}]}